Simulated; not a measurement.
{"formula": "Pd5InSe2", "space_group": "I4/mmm", "property": "plasma frequency and Fermi velocity", "method": {"name": "r²SCAN+rVV10", "program": "The DFT code and BoltzTraP2 26.3.1", "known_error": "In our tests on 28 metals, its plasma frequencies missed the measured ones by 13% in the median and were mostly too high, most of all in the magnets Fe and FeSn, at 1.7 and 2.6 times the measured."}, "notes": ["BoltzTraP2 interpolated the bands from 6206 irreducible k-points. The sums over the Fermi surface are at 300 K, without spin–orbit coupling. The plasma frequency is Drude's, unscreened. All electrons are taken to have one mean free path λ, which isn't calculated. Correlations that make electrons heavier are left out."], "structure": {"cell": {"a": 3.982, "c": 18.275}, "sites": [["Pd", "2a", 0, 0, 0], ["Pd", "8g", 0, 0.5, 0.1097], ["In", "2b", 0, 0, 0.5], ["Se", "4e", 0, 0, 0.1902]], "relaxed_in": "r²SCAN+rVV10", "starting_structure": "a calculated one from the Alexandria database"}, "values": {"plasma_frequency_eV": 2.85, "rms_fermi_velocity_1e5_m_per_s": 3.62, "resistivity_times_mean_free_path_1e-16_ohm_m2": 23.5, "lowest_plasma_frequency_eV": 1.72, "highest_plasma_frequency_eV": 3.28, "resistivity_times_mean_free_path_along_best_axis_1e-16_ohm_m2": 18.1, "resistivity_times_mean_free_path_along_worst_axis_1e-16_ohm_m2": 58.5}, "ground_state": {"method": "r²SCAN+rVV10", "program": "dft", "energy_above_hull_meV_per_atom": 22, "magnetic_order": "none"}, "notes_on_the_results": {"notes": ["The plasma frequency is 3.28 eV in the ab plane and 1.72 along c, with a root mean square of 2.85. On their own k-mesh, these sums have 0.43 states per eV and atom at the Fermi level.", "The resistivity times λ is 18.1 × 10⁻¹⁶ Ω m² in the ab plane and 58.5 along c, with a harmonic mean of 23.5."]}, "run_times": {"this_property": ["r²SCAN+rVV10 single point with band energies (8 atoms, 400 k-points, bands at 60 k-points): 20 s on 4 vCPUs (AMD EPYC).", "r²SCAN+rVV10 single point with band energies, 15 runs (8 atoms, 400 k-points): from 10 s (bands at 157 k-points) to 33 s (bands at 918 k-points) on 16 vCPUs (AMD EPYC), summing to 5.2 min.", "BoltzTraP2, band interpolation and Boltzmann transport, 5 runs (8 atoms, 7 bands): from 4 s (60 irreducible k-points) to 42 s (2,299 irreducible k-points) on 4 vCPUs (AMD EPYC), summing to 68 s.", "BoltzTraP2, band interpolation and Boltzmann transport (8 atoms, 7 bands, 6,206 irreducible k-points): 3.2 min on 32 vCPUs (Intel Xeon).", "Together these used 3.2 vCPU-hours."]}}